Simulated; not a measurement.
{"material": "amorphous SiO₂/largely crystalline HfO₂ with an oxide layer of 50% Pr and 50% Zr", "family": "dipole layers between amorphous silica and largely crystalline hafnia", "design": {"dopant": "Zr", "codopant": "Pr", "share": 50}, "added_cations_1e14_per_cm2": {"Pr": 3.63, "Zr": 3.63}, "method": "Learned potentials made this structure. NEP89 quenched the two films, and PET-MAD relaxed them, and then, with every mass set to 25 u, melted the middle of the stack at 5000 K, held it at 3200 K for 4.5 ps, cooled it to 1400 K in 9 ps and then to 100 K, and relaxed it. r²SCAN in our DFT code at 500 eV (PAW, Γ point, dipole correction) then relaxed it for up to 12 steps, towards 0.12 eV/Å. Atoms tagged 0 stayed where the potentials put them, and those tagged 2 moved as one body. The undoped stacks' and crystalline oxides' values were calculated beforehand in our DFT code, with the same PAW files. A threshold shift is the vacuum step of a blank, which is the same stack with a layer of HfO₂, less this stack's. The learned potential is poor for open 4f shells, so it melted La in place of Pr, and only the DFT relaxation tells the two apart. There Pr is trivalent, with its 4f electrons held in the core, so their levels are left out of the gap.", "check_against_measurements": "This method missed its check: for six elements, differences between mean shifts were 0.32 V off, where 0.25 was allowed and predicting no change gives 0.44. That supports a large change's direction, and not its size. The other quantities are unchecked. No measured shift was compared for Pr. No measured shift was compared for Zr.", "limits": "There is no silicon channel, gate metal or fixed charge, and the layer was put at the interface by hand. The potentials have no explicit long-range electrostatics. PET-MAD's energies favour large dipoles more than r²SCAN's do, so it probably exaggerates differences between layers. The slab's free faces can set its gap. The melt's height is fixed by an assumed volume for each oxide, which the added thickness mostly repeats.", "note": "This is one small glass. Its step scatters from glass to glass by 0.6 to 1.2 V, depending on the layer, so only the mean of many is a prediction. A state's shares are as our DFT code divides it among the atoms, and another division would give other shares.", "caution": "Some of these results are doubtful; see the notes after them.", "zero_of_the_shifts": "The blank only adds HfO₂ to HfO₂, which should shift nothing, yet its vacuum step lies 0.26 ± 0.05 V from that of the stack with no layer, for an unknown cause. So the zero of these shifts is unsure by about that much, and those from the blank were mostly more negative than the measured ones.", "threshold_shift_of_all_cells_V": {"mean": -0.477, "standard_error": 0.066, "cells": 127, "mean_from_the_stack_with_no_layer": -0.214}, "r2SCAN": {"vacuum_step_hafnia_less_silica_eV": 0.42, "slab_gap_eV": 3.59, "highest_filled_state_shares": {"Si": 0.01, "O": 0.94, "Hf": 0.04, "Pr": 0.0, "Zr": 0.0}, "lowest_empty_state_shares": {"Si": 0.25, "O": 0.67, "Hf": 0.0, "Pr": 0.08, "Zr": 0.0}, "threshold_shift_V": -1.947, "largest_force_left_eV_per_angstrom": 0.118, "dopants": {"Pr": {"effective_coordination_number": 4.38, "oxygen_bond_angstrom": 2.343, "share_of_its_oxygens_on_Si": 0.61, "share_of_its_oxygens_on_Hf": 0.22}, "Zr": {"effective_coordination_number": 4.51, "oxygen_bond_angstrom": 2.021, "share_of_its_oxygens_on_Si": 0.35, "share_of_its_oxygens_on_Hf": 0.47}}, "Si_O_Si_bridges": 41, "oxygens_on_one_Si": 14, "O_O_bonds": 0}, "structure_from_the_learned_potentials": {"cell_angstrom": [10.5, 10.5, 30.0], "elements": "Si Si O O Si O Si O Si Si O O O O O O Si O O Si O O Si O O O O O Si O O O O Si O O Si Si O O Si O Si Si O O Si Si O O O O O O Si O O O O O O O Si O O Si O Si Si O O Si O O O Hf Hf O Hf Hf O Hf Hf O O O O O O Hf O O O O O O O O O Hf Hf O O O Hf Hf O O O Hf O O O O Hf O Hf O O Hf Hf O Hf Hf Hf Hf O O O O O Hf O Hf O O O O O Hf O O O Hf O O Pr Zr Zr Pr O Zr Pr O O O O O Pr O O O O Zr O O", "tags": "1010111100011110001000011011000000011001111000111010100111000110000100011122122211121221221112212221211211121222212111221211212111222211212111221111111111111111111111", "positions_angstrom": [[0.639, 1.658, 12.45], [3.743, 7.962, 6.475], [9.48, 8.926, 10.973], [6.683, 7.696, 8.37], [8.763, 8.072, 15.731], [1.193, 7.714, 9.884], [3.022, 9.523, 14.404], [2.713, 5.624, 9.58], [7.82, 4.75, 7.528], [2.595, 2.684, 7.804], [5.491, 1.182, 6.641], [4.401, 3.975, 16.535], [3.922, 8.19, 11.161], [2.08, 1.022, 18.071], [4.5, 0.981, 11.027], [7.615, 5.301, 9.046], [2.109, 6.927, 8.784], [10.08, 1.79, 8.641], [6.251, 6.875, 10.76], [6.416, 6.373, 9.254], [4.412, 10.348, 8.603], [3.906, 3.559, 8.123], [4.159, 0.345, 7.067], [0.25, 0.587, 15.724], [3.704, 8.078, 14.17], [9.396, 4.462, 7.364], [3.991, 5.412, 12.81], [6.175, 9.594, 10.524], [6.806, 7.455, 6.758], [1.114, 6.364, 7.652], [6.284, 1.548, 9.138], [2.072, 2.208, 9.24], [2.573, 7.153, 5.623], [4.028, 4.717, 9.244], [5.128, 5.672, 8.591], [10.416, 1.883, 10.988], [10.428, 8.799, 9.716], [6.64, 1.864, 7.572], [7.368, 5.939, 6.502], [3.836, 2.748, 12.763], [3.586, 1.227, 12.339], [5.331, 9.284, 18.574], [0.156, 10.139, 14.491], [9.496, 8.738, 6.83], [3.752, 9.564, 6.175], [1.523, 3.654, 7.131], [6.975, 2.775, 13.814], [0.739, 1.327, 9.669], [4.638, 4.082, 10.605], [0.493, 5.216, 5.435], [6.117, 8.444, 12.842], [6.892, 3.44, 7.295], [5.086, 1.3, 18.01], [9.544, 8.254, 8.391], [1.056, 6.641, 6.06], [8.643, 2.793, 20.447], [0.789, 10.217, 9.506], [2.031, 1.032, 11.893], [3.296, 7.754, 8.039], [2.926, 1.389, 6.914], [8.011, 1.134, 7.175], [9.41, 9.066, 14.52], [4.637, 4.079, 12.283], [10.473, 7.84, 5.878], [5.292, 7.533, 6.142], [9.605, 1.288, 7.147], [10.063, 10.273, 6.765], [5.339, 0.323, 9.841], [0.107, 3.94, 6.427], [7.954, 8.522, 6.288], [10.096, 2.412, 6.038], [5.477, 8.229, 11.377], [5.942, 2.502, 20.893], [5.875, 5.705, 20.859], [1.966, 4.066, 22.748], [8.685, 0.565, 24.13], [7.137, 4.11, 19.916], [4.684, 7.57, 22.555], [3.438, 0.567, 24.14], [6.099, 2.316, 23.029], [5.982, 2.441, 14.999], [9.037, 7.439, 20.22], [6.948, 10.148, 17.57], [9.936, 4.069, 22.544], [3.429, 1.938, 20.44], [9.935, 0.568, 22.548], [4.734, 2.32, 24.506], [5.809, 9.341, 21.041], [4.684, 0.571, 22.552], [0.852, 5.817, 23.03], [8.441, 9.015, 16.993], [9.779, 6.924, 16.123], [8.728, 9.232, 20.878], [9.933, 7.568, 22.545], [1.965, 7.569, 22.75], [0.837, 2.378, 20.955], [9.983, 2.32, 24.504], [7.543, 9.318, 24.554], [7.542, 5.813, 24.559], [3.857, 5.41, 17.708], [6.099, 9.317, 23.032], [0.192, 7.298, 18.966], [7.534, 3.765, 17.986], [2.292, 2.317, 24.565], [5.518, 7.681, 20.003], [5.141, 0.588, 20.231], [7.141, 0.524, 19.486], [2.293, 9.318, 24.564], [5.244, 4.08, 18.939], [3.437, 7.567, 24.141], [7.214, 0.567, 22.738], [4.684, 4.074, 22.554], [1.964, 0.567, 22.752], [3.361, 10.058, 19.714], [0.852, 2.317, 23.033], [10.49, 4.114, 18.487], [5.99, 2.871, 17.001], [9.239, 4.493, 11.924], [9.984, 9.313, 24.504], [8.688, 7.563, 24.131], [8.812, 0.66, 20.578], [7.541, 2.314, 24.553], [1.682, 0.731, 19.97], [1.789, 7.456, 20.193], [0.851, 9.316, 23.033], [10.297, 4.06, 20.424], [7.215, 4.067, 22.739], [7.337, 7.466, 19.256], [2.765, 4.737, 19.427], [7.42, 1.588, 12.717], [7.211, 7.565, 22.746], [3.437, 4.067, 24.141], [9.983, 5.814, 24.501], [8.687, 4.064, 24.129], [8.674, 5.406, 20.409], [7.473, 7.469, 14.987], [4.734, 5.818, 24.516], [5.716, 9.593, 16.003], [2.291, 5.818, 24.561], [4.046, 3.795, 20.52], [3.614, 7.208, 19.419], [5.04, 6.8, 16.812], [4.736, 9.32, 24.51], [6.097, 5.815, 23.037], [7.589, 1.352, 16.832], [10.207, 0.516, 13.144], [8.011, 9.768, 12.533], [0.346, 5.633, 17.158], [3.675, 10.391, 17.656], [2.333, 6.938, 12.48], [2.184, 6.054, 16.9], [5.519, 7.823, 15.227], [9.774, 2.17, 17.101], [6.227, 3.815, 12.661], [0.593, 6.084, 13.495], [1.471, 9.346, 13.89], [2.92, 9.816, 15.953], [8.298, 3.502, 14.355], [8.041, 3.251, 10.948], [0.814, 2.957, 13.306], [1.168, 9.257, 20.859], [10.185, 0.701, 19.217], [0.84, 5.85, 20.987], [10.094, 4.469, 13.84], [3.8, 0.175, 13.539], [10.498, 4.156, 15.857]]}, "structure_after_r2SCAN": {"cell_angstrom": [10.5, 10.5, 30.0], "elements": "Si Si O O Si O Si O Si Si O O O O O O Si O O Si O O Si O O O O O Si O O O O Si O O Si Si O O Si O Si Si O O Si Si O O O O O O Si O O O O O O O Si O O Si O Si Si O O Si O O O Hf Hf O Hf Hf O Hf Hf O O O O O O Hf O O O O O O O O O Hf Hf O O O Hf Hf O O O Hf O O O O Hf O Hf O O Hf Hf O Hf Hf Hf Hf O O O O O Hf O Hf O O O O O Hf O O O Hf O O Pr Zr Zr Pr O Zr Pr O O O O O Pr O O O O Zr O O", "tags": "1010111100011110001000011011000000011001111000111010100111000110000100011122122211121221221112212221211211121222212111221211212111222211212111221111111111111111111111", "positions_angstrom": [[0.845, 1.745, 12.429], [3.743, 7.962, 6.475], [9.529, 9.003, 10.971], [6.683, 7.696, 8.37], [9.246, 8.086, 15.614], [1.209, 7.724, 9.873], [3.407, 9.511, 14.441], [2.72, 5.627, 9.573], [7.82, 4.75, 7.528], [2.595, 2.684, 7.804], [5.491, 1.182, 6.641], [5.352, 4.3, 16.186], [4.091, 8.287, 11.169], [2.977, 1.279, 17.831], [4.654, 0.972, 11.068], [7.615, 5.301, 9.046], [2.109, 6.927, 8.784], [10.08, 1.79, 8.641], [6.315, 6.884, 10.757], [6.416, 6.373, 9.254], [4.412, 10.348, 8.603], [3.906, 3.559, 8.123], [4.159, 0.345, 7.067], [0.899, 0.642, 15.656], [4.118, 8.093, 14.13], [9.396, 4.462, 7.364], [4.285, 5.425, 12.798], [6.304, 9.6, 10.406], [6.806, 7.455, 6.758], [1.114, 6.364, 7.652], [6.284, 1.548, 9.138], [2.072, 2.208, 9.24], [2.573, 7.153, 5.623], [4.028, 4.717, 9.244], [5.128, 5.672, 8.591], [10.541, 1.835, 10.986], [10.45, 8.799, 9.709], [6.64, 1.864, 7.572], [7.368, 5.939, 6.502], [4.052, 2.778, 12.823], [3.792, 1.263, 12.4], [6.15, 9.46, 18.377], [0.627, 10.199, 14.456], [9.496, 8.738, 6.83], [3.752, 9.564, 6.175], [1.523, 3.654, 7.131], [7.277, 2.833, 13.686], [0.77, 1.294, 9.635], [4.647, 4.058, 10.578], [0.493, 5.216, 5.435], [6.357, 8.566, 12.77], [6.892, 3.44, 7.295], [5.945, 1.476, 17.766], [9.544, 8.254, 8.391], [1.056, 6.641, 6.06], [9.528, 2.949, 20.187], [0.826, 10.2, 9.429], [2.244, 1.096, 11.938], [3.296, 7.754, 8.039], [2.926, 1.389, 6.914], [8.011, 1.134, 7.175], [9.921, 9.11, 14.483], [4.841, 4.068, 12.238], [10.473, 7.84, 5.878], [5.292, 7.533, 6.142], [9.605, 1.288, 7.147], [10.063, 10.273, 6.765], [5.388, 0.303, 9.828], [0.107, 3.94, 6.427], [7.954, 8.522, 6.288], [10.096, 2.412, 6.038], [5.663, 8.313, 11.336], [6.834, 2.673, 20.634], [6.679, 5.809, 20.597], [2.859, 4.234, 22.499], [9.579, 0.733, 23.881], [8.01, 4.253, 19.652], [5.578, 7.739, 22.306], [4.332, 0.735, 23.891], [6.993, 2.485, 22.781], [6.365, 2.254, 14.837], [9.832, 7.59, 19.98], [7.662, 10.402, 17.326], [10.83, 4.237, 22.295], [4.324, 2.114, 20.225], [10.829, 0.736, 22.299], [5.628, 2.489, 24.257], [6.672, 9.5, 20.793], [5.578, 0.739, 22.303], [1.746, 5.985, 22.781], [8.987, 9.042, 16.869], [10.15, 6.85, 15.981], [9.571, 9.388, 20.643], [10.827, 7.736, 22.296], [2.858, 7.737, 22.501], [1.721, 2.57, 20.709], [10.876, 2.488, 24.255], [8.436, 9.486, 24.305], [8.436, 5.981, 24.31], [4.595, 5.536, 17.464], [6.993, 9.485, 22.783], [0.968, 7.44, 18.705], [8.437, 3.854, 17.74], [3.186, 2.486, 24.316], [6.307, 7.84, 19.77], [5.996, 0.757, 19.998], [8.021, 0.701, 19.213], [3.187, 9.486, 24.316], [6.105, 4.212, 18.628], [4.331, 7.736, 23.893], [8.108, 0.735, 22.489], [5.578, 4.243, 22.305], [2.858, 0.736, 22.503], [4.203, 10.251, 19.452], [1.746, 2.485, 22.784], [11.367, 4.245, 18.253], [6.807, 3.063, 16.732], [9.431, 4.509, 11.814], [10.878, 9.482, 24.255], [9.582, 7.732, 23.882], [9.678, 0.812, 20.355], [8.435, 2.483, 24.304], [2.559, 0.95, 19.713], [2.568, 7.655, 19.933], [1.745, 9.485, 22.784], [11.175, 4.237, 20.199], [8.108, 4.235, 22.491], [8.125, 7.557, 19.068], [3.624, 4.824, 19.176], [7.909, 1.691, 12.632], [8.105, 7.733, 22.497], [4.331, 4.235, 23.892], [10.877, 5.983, 24.252], [9.581, 4.233, 23.88], [9.529, 5.551, 20.183], [7.946, 7.708, 14.723], [5.628, 5.986, 24.267], [6.244, 9.833, 15.828], [3.185, 5.986, 24.312], [4.963, 3.975, 20.273], [4.385, 7.359, 19.212], [5.724, 7.06, 16.753], [5.63, 9.488, 24.262], [6.991, 5.983, 22.788], [8.382, 1.516, 16.463], [10.531, 0.557, 13.174], [8.33, 9.781, 12.746], [1.026, 5.712, 16.89], [4.492, 10.542, 17.412], [2.687, 6.984, 12.567], [2.893, 6.049, 16.584], [5.99, 8.024, 15.108], [10.512, 2.328, 17.006], [6.449, 3.731, 12.461], [0.708, 6.255, 13.315], [1.888, 9.32, 13.867], [3.416, 9.65, 16.014], [8.382, 3.814, 14.34], [8.292, 3.158, 10.791], [0.957, 3.107, 13.173], [2.025, 9.458, 20.61], [11.048, 0.871, 18.992], [1.721, 6.011, 20.735], [10.241, 4.648, 13.718], [4.084, 0.24, 13.609], [11.021, 4.242, 15.637]]}, "notes_on_the_results": {"known_limit": "Where our DFT code holds a lanthanide's 4f shell in the core, it uses pslibrary's PAW files with an added f projector. That projector was set by agreement with VASP, so a repeat in VASP isn't wholly independent. "}, "run_times": ["melt and quench of 2 cells with the learned potential PET-MAD, 64 runs (166 atoms): 2,256 to 5,454 s each on 4 vCPUs (AMD EPYC, Intel Xeon).", "r²SCAN relaxation in our DFT code, 128 runs (166 atoms): 138 to 1,035 s each on 16 vCPUs (AMD EPYC, Intel Xeon).", "HSE06 single point in our DFT code, 4 runs (166 atoms): 427 to 1,024 s each on 16 vCPUs (AMD EPYC, Intel Xeon)."]}